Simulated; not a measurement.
{"formula": "CaV2O6", "space_group": "C2/m", "property": "point defect", "of": {"defect": "Si on V's site"}, "method": {"name": "r²SCAN supercell at one k-point, searched from several starting structures in PBEsol, relaxed in VASP, given its energies by single points in our DFT code, corrected for its size, and set against HSE06's band edges", "program": "VASP 6.6.1 for the supercells' structures, with our DFT code for their energies, our DFT code for the band edges and the permittivity, and pydefect 0.10.1 for the correction", "known_error": "Twenty-four acceptors' levels were 0.26 eV from measured ones on average, and mostly too deep; formation energies were 0.5 eV off for Schottky and Frenkel pairs, nearly all in halides, and a like calculation of neutral oxygen vacancies was 0.8 eV off. All those tests but the oxygen vacancies' had VASP's energies for the supercells, and not our DFT code's. The cells weren't relaxed again in our DFT code, which would usually change the energies only slightly. A capture's relaxation and emission peak are more sensitive to that."}, "notes": ["Charges from +1 to −1 were calculated, in a supercell of 54 atoms whose images lie 9.5 Å apart. There, at one mean-value k-point, away from Γ, VASP relaxed eight defect structures with PBEsol, and then, with r²SCAN, the best at each charge that the defect held. A relaxation stops, often at its first step in the second functional, once it is predicted to gain under 4 meV more in the first or 8 meV in the second, and that gain is counted. One that runs out of steps may have up to 50 meV left. The size correction (after Kumagai and Oba) uses a static permittivity of 7.4 to 17.5 by axis.", "O₂ is taken as no richer than at 1000 K and 1 bar, and all else is at 0 K.", "Each charge's spin was chosen in PBEsol, at a k-point that splits degenerate levels, so a higher one may be the true one. Only the nearest neighbours are listed, so longer bonds may be left out. In such a compound of V, HSE06's gap may be too wide as well as too narrow, and the levels' depths err with it. The edges' error also passes into the formation energies of charged states, and of those with a shallow or localised carrier.", "The remaining notes are on the crystal's structure and ground state.", "In our tests on thirteen oxides of pentavalent V, the gap in r²SCAN was from 13% narrower than the measured one to 30% wider, and more often wider."], "caution": "Some of these results are doubtful; see the notes after them.", "values": {"host_band_gap_eV": 4.51, "stable_charges": [0, -1], "further_charges_may_be_stable": true, "transition_levels": [{"charges": "0/-1", "above_valence_band_eV": 2.17, "below_conduction_band_eV": 2.33}], "formation_energy_with_fermi_level_at_valence_band_top_eV": {"0": 2.67, "-1": 4.85}, "formation_energy_with_fermi_level_in_mid_gap_eV": 2.59, "growth_for_these_energies": {"favours_the_defect": "most", "chemical_potentials_from_elements_at_0_K_eV": {"Si": -6.86, "V": -6.02}, "in_equilibrium_with": ["O₂ gas at 1000 K and 1 bar", "solid Ca₂V₂O₇ from the Materials Project", "solid SiO₂ from the Materials Project"]}, "unpaired_electrons": {"0": 1, "-1": 0}, "capture_of_a_carrier": {"charge_before": 0, "captures": "electron", "zero_phonon_line_eV": 2.33, "relaxation_energy_eV": 1.12, "mean_phonon_energy_meV": 65, "huang_rhys_factor": 17.2, "classical_barrier_to_nonradiative_capture_eV": 0.33, "emission_peak_if_radiative_eV": 1.21, "emission_width_at_300_K_eV": 0.69}}, "structure": {"cell": {"a": 10.114, "b": 3.636, "c": 7.131, "beta": 103.5}, "sites": [["Ca", "2a", 0, 0, 0], ["V", "4i", 0.2362, 0, 0.6712], ["O", "4i", 0.0902, 0, 0.7284], ["O", "4i", 0.246, 0, 0.3964], ["O", "4i", 0.3601, 0, 0.874]], "relaxed_in": "r²SCAN", "starting_structure": "a calculated one from the Materials Project"}, "ground_state": {"method": "r²SCAN", "program": "our DFT code", "energy_above_hull_meV_per_atom": 0, "magnetic_order": "none"}, "notes_on_the_results": {"notes": ["Aligned by the mean electrostatic potential, HSE06's valence-band top lies 0.72 eV below r²SCAN's, and its conduction-band bottom 0.63 eV above r²SCAN's, whose gap is 3.16 eV with the supercell's settings. Unless it is said below, a deep level stays put while those edges move, so its depth changes by that edge's shift.", "The formation energies and levels are from single points in our DFT code with r²SCAN, at the same k-point, on the structures that VASP relaxed: the perfect cell's and the defect's at charges of +1, 0 and −1. The elements' energies are our DFT code's too, as the chemical potentials are. The structures, the spins, the orbitals that decide which states count and the relaxation that follows a capture are VASP's. So are r²SCAN's own gap and band edges above, and the energy by which the perfect crystal traps a carrier, which therefore compares only roughly with the energies here.", "At a charge of −1, it has 5 O at 1.59 to 1.92 Å, where V had 4 O at 1.62 to 1.90 Å. At a charge of 0, with one unpaired electron and 76% of the atoms' spin on one O, it has 5 O at 1.60 to 1.82 Å, where V had 4 O at 1.62 to 1.90 Å. At a charge of +1, with two unpaired electrons and 72% of the atoms' spin on two O, it has 5 O at 1.66 to 1.76 Å, where V had 4 O at 1.62 to 1.90 Å, and lies 0.3 Å off the site.", "At a charge of 0 the defect can capture an electron from the conduction-band bottom, which frees 2.33 eV. The atoms then move, by 2.2 amu^½ Å in mass-weighted distance, and give 1.12 eV to phonons, so the emission peaks at 1.21 eV. Of that relaxation, 0.32 eV is the correction for the cell's size, mostly for the ions' polarisation beyond it. The motion and its forces are only those within the cell. By the forces that set off that motion, the phonons' mean energy is 65 meV, and so the Huang–Rhys factor is 17. That makes the band 0.64 eV wide at half its height in the cold, and 0.69 eV at 300 K. The two states' parabolas cross 0.33 eV up, which is the classical barrier to capture without light. Any error in HSE06's gap passes into these energies. Stiff modes rule the phonons' mean energy, so the Huang–Rhys factor is a lower bound. The electron is taken from its band's edge, though by this method it first traps itself in this crystal, by 0.58 eV, which would lower the zero-phonon line by as much. In our tests in GaN, this method's emission peaks were 0.15 to 0.9 eV too low.", "At a charge of +1, but for the move of the valence-band top to HSE06's, holes are bound hardly more deeply than in the perfect crystal, if at all, and may lie on the host. So that charge isn't counted. Whether a charge more positive than 0 is stable isn't known, since that turns on an energy that this method can't give.", "These numbers aren't settled, and are only for information. With the Fermi level at the valence-band top, the formation energy came out at 1.96 eV at a charge of +1. Counted from the valence-band top, the runs put the level (+1/0) at 0.72 eV.", "The remaining notes are on the crystal's structure and ground state.", "Only estimates put some other structures of this formula higher, so one may still be lower. They rest partly on stored DFT results in our DFT code's r²SCAN and our DFT code's r²SCAN+rVV10, shifted by a fit to the scale of our DFT code's r²SCAN, and partly on a structure that a learned potential relaxed, and DFT didn't."]}, "run_times": {"this_property": ["Our DFT code, r²SCAN single point, 5 runs: from 4 s (9 atoms, 100 k-points) to 41 s (54 atoms, 1 k-point) on 4 vCPUs, summing to 1.7 min.", "Our DFT code, HSE06 single point with band energies (9 atoms, 50 k-points, bands at 4 k-points): 35 s on 16 vCPUs (AMD EPYC).", "Our DFT code, r²SCAN single point with band energies (9 atoms, 162 k-points, bands at 4 k-points): 9 s on 4 vCPUs (AMD EPYC).", "Our DFT code, r²SCAN DFPT Γ-point phonons, permittivity and Born charges with their ground state (9 atoms, 100 k-points, 100-point k-mesh for the density and further k-points of its own for the field's response): 62 s on 4 vCPUs (Intel Xeon Platinum 8488C).", "pydefect, finite-size charge corrections, 9 runs: 2 to 3 s each on 4 vCPUs (AMD EPYC), summing to 20 s.", "Its runs, timed or not, include those on the perfect crystal, and any on an element, but not those behind its hull of competing phases."]}}